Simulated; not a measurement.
{"formula": "ZnAu2F8", "space_group": "P2_1/c", "property": "point defect", "of": {"defect": "F vacancy", "site": ["F", "4e", 0.0674, 0.1004, 0.1914]}, "method": {"name": "r²SCAN supercell at one k-point, searched from several starting structures in PBEsol, corrected for its size, and set against HSE06's band edges", "program": "VASP 6.6.1, with our DFT code for the band edges and the permittivity, and pydefect 0.10.1 for the correction", "known_error": "Seven anion vacancies' levels were 0.6 eV from measured ones on average; formation energies were 0.5 eV off for Schottky and Frenkel pairs, nearly all in halides, and a like calculation of neutral oxygen vacancies was 0.8 eV off."}, "notes": ["The remaining notes are on the crystal's structure and ground state.", "In our tests on compounds of Rh, Ir, Pd, Pt or Au with oxygen or a halogen, the gap in r²SCAN was typically 30 to 50% narrower than HSE06's, which may itself be too wide."], "caution": "Some of these results are doubtful; see the notes after them.", "structure": {"cell": {"a": 5.517, "b": 5.509, "c": 10.777, "beta": 109.73}, "sites": [["Zn", "2a", 0, 0, 0], ["Au", "4e", 0.3673, 0.2057, 0.3367], ["F", "4e", 0.0674, 0.1004, 0.1914], ["F", "4e", 0.1657, 0.2052, 0.4561], ["F", "4e", 0.329, 0.6902, 0.5199], ["F", "4e", 0.4357, 0.7006, 0.2783]], "relaxed_in": "r²SCAN", "starting_structure": "a measured one from the Crystallography Open Database"}, "values": {"host_band_gap_eV": 3.92, "stable_charges": [1, 0, -1], "further_charges_may_be_stable": true, "transition_levels": [{"charges": "+1/0", "above_valence_band_eV": 1.52, "below_conduction_band_eV": 2.4}, {"charges": "0/-1", "above_valence_band_eV": 3.79, "below_conduction_band_eV": 0.13}], "formation_energy_with_fermi_level_at_valence_band_top_eV": {"+1": -0.5, "0": 1.02, "-1": 4.82}, "formation_energy_with_fermi_level_in_mid_gap_eV": 1.02, "growth_for_these_energies": {"favours_the_defect": "most", "chemical_potentials_from_elements_at_0_K_eV": {"F": -1.6}, "in_equilibrium_with": ["elemental Au", "solid ZnF₂ from the Materials Project"]}, "opposite_growth": {"chemical_potentials_from_elements_at_0_K_eV": {"F": -1.09}, "in_equilibrium_with": ["F₂ gas at 1000 K and 1 bar"], "adds_to_formation_energy_eV": 0.51}, "unpaired_electrons": {"+1": 0, "0": 1, "-1": 0}, "capture_of_a_carrier": {"charge_before": 1, "captures": "electron", "zero_phonon_line_eV": 2.4, "relaxation_energy_eV": 1.38, "mean_phonon_energy_meV": null, "huang_rhys_factor": null, "classical_barrier_to_nonradiative_capture_eV": null, "emission_peak_if_radiative_eV": 1.02, "emission_width_at_300_K_eV": 0.66}}, "ground_state": {"method": "r²SCAN", "program": "our DFT code", "energy_above_hull_meV_per_atom": 0, "magnetic_order": "none"}, "notes_on_the_results": {"notes": ["Charges from +1 to −1 were calculated, in a supercell of 88 atoms whose images lie 11.0 Å apart. There, at one mean-value k-point, away from Γ, VASP relaxed nine defect structures with PBEsol, and then, with r²SCAN, the best at each charge that the defect held. A relaxation stops, often at its first step in the second functional, once it is predicted to gain under 4 meV more in the first or 8 meV in the second, and that gain is counted. One that runs out of steps may have up to 50 meV left. The size correction (after Kumagai and Oba) uses a static permittivity of 4.1 to 6.7 by axis. Of three sites it is on the one that is lowest at a charge of +1, by 0.01 and 0.05 eV in PBEsol. Its other charges were started only there, and on another site its levels may differ. Of the four sites that F has, only three were calculated.", "Aligned by the mean electrostatic potential, HSE06's valence-band top lies 1.06 eV below r²SCAN's, and its conduction-band bottom 0.64 eV above r²SCAN's, whose gap is 2.21 eV with the supercell's settings. These values leave out spin–orbit coupling, which narrows the ground state's gap by 0.09 eV. Unless it is said below, a deep level stays put while those edges move, so its depth changes by that edge's shift.", "At a charge of +1, one F atom nearby moves 1.0 Å, to lie between two empty sites, and then has 2 Au at 2.03 to 2.06 Å, while 2 other F atoms move 0.6 to 0.9 Å. At a charge of 0, with one unpaired electron and 65% of the atoms' spin on one Au, one F atom nearby moves 2.7 Å, into the empty site (so that the vacancy is then on that atom's site), and then has 1 Au at 1.94 Å and 1 Zn at 2.07 Å. At a charge of −1, its nearest Au (at first 1.94 Å away) moves about 0.65 Å inwards, and its nearest Zn (at first 2.04 Å away) moves about 0.3 Å inwards.", "At a charge of +1 the defect can capture an electron from the conduction-band bottom, which frees 2.40 eV. The atoms then rearrange, by 15.2 amu^½ Å in mass-weighted distance, and give 1.38 eV to phonons, so the emission peaks at 1.02 eV. Of that relaxation, 0.21 eV is the correction for the cell's size, mostly for the ions' polarisation beyond it. The motion and its forces are only those within the cell. An atom moves by 1.5 Å or more, so that distance is too long if a like site lies nearer. By the forces that set off that motion, the phonons' mean energy is 27 meV, and so the Huang–Rhys factor is 50. That makes the band 0.46 eV wide at half its height in the cold, and 0.66 eV at 300 K. The two states' parabolas cross 0.19 eV up, which is the classical barrier to capture without light. Any error in HSE06's gap passes into these energies. One pair of parabolas doesn't describe so long a move, so the phonons' energy, the Huang–Rhys factor and the barrier can't be trusted. The electron is taken from its band's edge, though by this method it first traps itself in this crystal, by 0.80 eV, which would lower the zero-phonon line by as much. In our tests in GaN, this method's emission peaks were 0.15 to 0.9 eV too low.", "A separate search, for the crystal's doping limits, found this defect lower, with a formation energy at the valence-band top of 4.40 eV at a charge of −1, though perhaps on another site. So a stable charge or a level may be missing or wrong here.", "F₂ is taken as no richer than at 1000 K and 1 bar, and all else is at 0 K. With the Fermi level less than 0.50 eV above the valence-band top its energy is below zero, so it would form until it had pushed the Fermi level back.", "The level (0/−1) lies inside r²SCAN's own conduction band, and would leave the gap if it moved with that edge to HSE06's. By this method, the last electron at a charge of −1 is bound hardly more deeply, if at all, than one that traps itself in the perfect crystal, which gains 0.80 eV with its self-interaction avoided. So it may belong or pass to the host, and that charge may not be stable. At a charge of 0 the vacancy has moved from the site that is named to a neighbouring one, which may be of another kind. Only the nearest neighbours are listed, so longer bonds may be left out. HSE06 often makes so wide a gap too narrow, by a few tenths of an eV or, in the widest, by over 2 eV, so levels may lie further from one edge or both than is given, and one just inside the true gap may be missed. The edges' error also passes into the formation energies of charged states, and of those with a shallow or localised carrier.", "The remaining notes are on the crystal's structure and ground state.", "Learned potentials relaxed some other structures of this formula and put them higher, and DFT didn't calculate them, so one may still be lower."]}, "run_times": {"this_property": ["Our DFT code, r²SCAN single point (22 atoms, 36 k-points): 16 s on 4 vCPUs (AMD EPYC).", "Our DFT code, HSE06 single point with band energies (22 atoms, 32 k-points, bands at 1 k-point): 2.0 min on 16 vCPUs (AMD EPYC).", "Our DFT code, r²SCAN single point with band energies (22 atoms, 72 k-points, bands at 4 k-points): 27 s on 4 vCPUs (AMD EPYC).", "Our DFT code, r²SCAN DFPT Γ-point phonons, permittivity and Born charges with their ground state (22 atoms, 48 k-points, further k-points of its own for the field's response): 1.8 min on 16 vCPUs (AMD EPYC).", "pydefect, finite-size charge corrections, 9 runs: 2 to 3 s each on 4 vCPUs, summing to 23 s.", "Its runs, timed or not, include those on the perfect crystal, and any on an element, but not those behind its hull of competing phases."]}}